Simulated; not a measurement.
{"material": "amorphous Ge₃₁Se₅₇S₁₂", "nominal_atomic_percent": {"Ge": 31.0, "S": 12.0, "Se": 57.0}, "how_its_cells_were_made": "A learned potential (a NEP) cooled 6 melts of about 100 atoms (starting temperature 1200 K) at 0.7 K/ps, under 0.3 GPa, and another, PET-MAD, annealed them. VASP, in r²SCAN+rVV10 without spin, then relaxed each glass's atoms and volume at 0 K. The melts were cooled under a load, which was chosen to bring six trial glasses near their measured densities. So fast a quench leaves more disorder than a real glass has, and the composition may really crystallise or unmix.", "cell": "Number 3 of 6. One cell's values scatter about the glass's.", "atoms_in_the_cell": {"Ge": 31, "S": 12, "Se": 57}, "structure": {"method": "A learned potential's quench, last relaxed in r²SCAN+rVV10 by our DFT code.", "cubic_cell_side_angstrom": 14.508, "positions_angstrom": {"Ge": [[11.85, 3.59, 7.39], [11.94, 12.1, 4.48], [0.62, 11.49, 5.84], [13.09, 7.56, 14.08], [13.76, 4.02, 0.68], [10.27, 6.18, 5.82], [9.76, 6.5, 13.47], [8.24, 3.09, 13.6], [0.95, 3.19, 6.7], [6.3, 10.47, 9.38], [1.67, 6.32, 1.67], [9.84, 9.56, 5.77], [0.12, 10.76, 0.5], [4.57, 6.9, 2.54], [6.89, 8.96, 3.76], [1.15, 2.27, 12.36], [4.72, 2.82, 13.22], [7.21, 1.91, 10.64], [7.2, 1.44, 4.55], [4.14, 8.5, 8.94], [6.31, 1.61, 1.73], [1.77, 5.64, 8.25], [0.87, 8.24, 11.05], [7.93, 12.77, 10.53], [0.73, 11.24, 8.92], [8.05, 9.66, 13.8], [10.72, 0.09, 3.37], [5.44, 10.61, 1.46], [2.1, 11.9, 2.47], [1.09, 13.16, 11.95], [8.73, 4.28, 8.46]], "S": [[5.81, 9.35, 14.16], [2.23, 3.46, 8.52], [9.13, 2.35, 11.7], [8.56, 9.0, 11.72], [12.79, 6.04, 1.2], [12.09, 5.34, 8.77], [6.39, 4.33, 13.42], [12.58, 14.24, 4.63], [11.62, 4.47, 5.36], [7.25, 3.14, 3.08], [6.24, 8.26, 9.64], [1.44, 9.92, 7.24]], "Se": [[1.34, 11.05, 12.99], [5.91, 11.82, 11.31], [13.59, 14.2, 11.18], [0.13, 12.88, 1.59], [4.04, 12.49, 1.12], [5.34, 1.03, 11.78], [2.09, 0.32, 13.38], [10.03, 2.31, 8.18], [0.62, 6.02, 10.26], [7.48, 9.22, 6.02], [2.86, 3.96, 12.28], [13.78, 9.81, 10.17], [7.93, 0.99, 0.14], [10.45, 11.77, 6.31], [7.58, 10.87, 2.47], [4.51, 9.36, 3.35], [8.54, 11.99, 14.09], [11.03, 8.02, 7.11], [13.56, 3.31, 12.94], [7.93, 6.88, 11.98], [13.03, 2.53, 2.36], [3.17, 8.73, 11.08], [10.92, 1.65, 1.61], [1.4, 3.88, 1.52], [3.76, 6.68, 7.53], [10.06, 6.83, 3.55], [9.36, 0.73, 5.23], [2.23, 2.04, 5.04], [3.87, 6.54, 0.4], [6.06, 14.33, 3.24], [4.49, 10.6, 7.86], [0.34, 5.46, 6.36], [13.5, 1.92, 7.06], [10.14, 5.59, 9.86], [7.66, 0.15, 9.11], [11.77, 6.94, 12.24], [9.84, 4.45, 0.2], [0.34, 1.46, 10.24], [8.13, 5.34, 6.43], [14.12, 12.83, 7.53], [0.84, 7.62, 13.4], [2.89, 6.14, 3.92], [8.45, 11.2, 8.8], [4.18, 2.16, 0.92], [13.59, 10.41, 4.42], [1.64, 9.61, 1.99], [2.45, 12.57, 4.72], [9.4, 8.19, 0.6], [2.43, 12.45, 10.09], [4.23, 3.28, 5.17], [10.45, 9.16, 3.52], [6.63, 3.89, 9.47], [9.66, 12.71, 12.17], [5.85, 2.06, 6.42], [12.48, 9.74, 0.41], [6.89, 6.7, 3.02], [10.7, 12.35, 2.48]]}}, "density": {"method": "The volume that VASP's r²SCAN+rVV10 gave after the learned potential's quench.", "known_error": "It was about 4% under the measured density in 32 chalcogenide glasses and films.", "g_per_cm3": 3.88}, "thermal_conductivity": {"method": "Calculated by the harmonic theory of Allen and Feldman, in r²SCAN+rVV10 without spin, by our plane-wave PAW DFT code. That relaxed the cell's atoms again at its volume, to 0.003 eV/Å, and found its force constants by perturbation theory, at 300 eV and Γ. They were interpolated to 4×4×4 wavevectors, with the long-ranged forces of the Born charges. A mode's diffusivity sums its couplings to the others by the heat flux, and we gave that sum's delta function a Gaussian's standard deviation of 0.46 meV, which is four spacings of the lower half of the modes. The modes have Bose–Einstein statistics, and the structure is frozen at every temperature. Anharmonicity, the long free paths of sound waves, any electrons' heat and a film's interfaces are left out.", "known_error": "It usually reads low, and it failed its check on changes. For about 35 chalcogenide glasses and films at room temperature, it gave a median of about 0.75 of the measured value, and 0.6 to 1.15 for eight in ten. Most bulk selenides read about 0.7, as did Ge₂Sb₂Te₅, the best-measured film, while one laboratory's films and two Te-rich glasses mostly read high. It followed the changes among bulk Ge–Ga–Se glasses, but among like tellurides it did worse than assuming none. Other temperatures are unchecked, and many such glasses soften or crystallise below 600 K.", "at_300_k_w_per_m_k": 0.159, "along_x_y_and_z_at_300_k_w_per_m_k": [0.17, 0.149, 0.159], "by_temperature_w_per_m_k": {"100 K": 0.14, "150 K": 0.15, "200 K": 0.155, "250 K": 0.158, "300 K": 0.159, "400 K": 0.161, "500 K": 0.161, "600 K": 0.162}}, "dielectric_response": {"method": "Perturbation theory in r²SCAN+rVV10 by our DFT code, on one shifted k-point, with the ions' part from the harmonic modes at Γ. One soft mode can dominate that part in a cell.", "known_error": "These weren't checked against measurements, and defect levels in a quenched cell's gap can inflate them. In 99 chalcogenide cells the electronic constant was a median 6% above that of a method in VASP, and the static one 9%.", "electronic_dielectric_constant": 5.96, "static_dielectric_constant": 8.04, "mean_born_charges_e": {"Ge": 2.4, "S": -1.39, "Se": -1.01}}, "run_times": ["r²SCAN+rVV10 relaxation, perturbation theory with a field and Allen–Feldman sums in our DFT code (100 atoms): 1,022 s on 16 vCPUs (AMD EPYC)."]}